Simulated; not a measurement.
{"formula": "SrCu5As2", "space_group": "Immm", "property": "optical response and colour of a metal", "method": {"name": "r²SCAN", "program": "dft", "known_error": "In our tests on 21 metals, its reflectance near 633 nm missed the measured one by 4 percentage points in the median, but by 19 to 28 in copper, TiN and AuAl₂, and in an earlier test by 38 in VN."}, "notes": ["The spectrum is that of independent particles, without local fields or spin–orbit coupling. The free electrons' damping isn't calculated, but taken as 0.1 eV. The transitions between bands are smeared by 0.1 eV, and their lifetimes, which would smooth peaks and dips, are left out.", "A reflectance is a flat surface's at normal incidence, and the colour is that of its mirror reflection in daylight. They and ε are means over polarisations. The film is free-standing and has that mean ε, and the sunlight is AM1.5G. The sphere is far smaller than the wavelength, and a value for a range is a mean over photon energy. The dip is the lowest clear local minimum from 390 to 750 nm, and its place is only rough.", "r²SCAN puts the filled d bands of Cu too high, so any transitions from them begin too low, in a true metal by some tenths of an eV.", "The lowest plasmon is taken as the first energy at which ε₁ rises through zero with an ε₂ under 2, or under 5 if that zero is sharp. The strongest peak of energy loss can lie far higher. Over 8 eV ε₁ often grazes zero, so the plasmon can be many eV wide, and another zero could have counted. Its energy hasn't been tested against measurement."], "values": {"unscreened_plasma_energy_of_free_electrons_eV": 4.44, "least_unscreened_plasma_energy_over_polarisations_eV": 3.88, "polarisation_of_plasmon_and_onset": "along a", "lowest_plasmon_eV": 14.8, "interband_onset_eV": null, "reflectance_percent": {"450 nm": 40, "550 nm": 36, "633 nm": 30, "650 nm": 31}, "permittivity_at_633_nm": {"ε1": 3.2, "ε2": 7.8}, "dip_in_reflectance": {"wavelength_nm": 620, "reflectance_percent": 30}, "interband_ε2": {"0.5 eV": 23, "0.75 eV": 26, "1 eV": 25, "1.25 eV": 13, "1.5 eV": 8.6, "2 eV": 7.5, "3 eV": 11, "5 eV": 7.4}, "colour_CIELAB": {"L*": 66, "a*": -6, "b*": -6, "C*": 8}, "sunlight_absorbed_by_an_opaque_piece_percent": 50, "daylight_through_a_10_nm_film_percent": 42, "width_of_hyperbolic_range_eV": 0.0, "absorption_of_a_small_sphere_in_water_um2_per_um3": {"400 to 700 nm": 16, "700 to 1350 nm": 12}, "mean_interband_ε2_from_800_to_2500_nm": 19}, "structure": {"cell": {"a": 4.069, "b": 6.794, "c": 9.359}, "sites": [["Sr", "2a", 0, 0, 0], ["Cu", "2d", 0.5, 0, 0.5], ["Cu", "8l", 0, 0.1761, 0.3613], ["As", "4j", 0.5, 0, 0.2485]], "relaxed_in": "r²SCAN", "starting_structure": "a calculated one from the Alexandria database"}, "ground_state": {"method": "r²SCAN", "program": "dft", "energy_above_hull_meV_per_atom": 101, "magnetic_order": "none"}, "notes_on_the_results": {"notes": ["The free electrons' plasma energy is 4.44 eV (4.8 along a, 3.9 along b and 4.6 along c). The plasmon is given for light polarised along a, where the crystal conducts best. That polarisation's ε₁ first rises through zero at 1.76 eV, but with an ε₂ of 4.2 that is too damped to count as a plasmon. With such a loss a zero counts only if its width is under a fifth of its energy, and this one's width is 0.46 eV. The lowest zero that is sharp, or has little loss, is the plasmon at 14.80 eV.", "Up to 8 eV, the mean ε₂ of the transitions between bands has a local peak of 12 at 2.6 eV. For light polarised along a, the ε₂ of the transitions between bands is already over 1 at 0.3 eV, the lowest energy that is looked at, so no onset is given. A clear window, in which it stays under 1 just above the plasmon, is looked for only where the plasmon lies under 5 eV.", "At 633 nm, by axis, ε is 3.2 + 4.0i along a, 2.0 + 5.6i along b and 4.4 + 14i along c. Depending on the polarisation, it reflects 20% along a, 27% along b and 43% along c, a contrast of 23 points.", "Between 0.5 and 5 eV, a small sphere of it in water absorbs with its most prominent peak at 1.71 eV, where its cross-section for each volume is 22 μm² per μm³ and ε is −1.0 + 4.4i for the polarisation that absorbs most. By 5 eV that cross-section has risen further, to 62. The sphere's plasmon needs ε₁ near −3.5 and a small ε₂.", "From 3.22 eV to 5.25 eV, ε₁ is negative for one polarisation and positive for another, and that is the widest of several such stretches. But to count as hyperbolic it has to be larger in size than ε₂ in both, and no such range is 0.05 eV wide. Within that stretch it comes nearest at 4.29 eV, where ε is −2.7 + 11i along a, 1.2 + 6.8i along b and 2.2 + 9.0i along c."]}, "run_times": {"this_property": ["r²SCAN single point with independent-particle optics (8 atoms, 540 k-points, 270-point k-mesh for the optics, 114 bands, k·p interpolation between the k-points): 2.2 min on 4 vCPUs (Intel Xeon)."]}}